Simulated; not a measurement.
{"series": "AlH2(CH3CH(CH3)O)* → AlH2* + CH3CH(CH3)O*, on the clean faces of conductors", "what_changes": "the face", "about": "These values are gathered from the members' own records, and the series may have further members that aren't given here. A pair of members is compared in the methods that have both. The methods disagree on it if two put it in opposite orders, each by more than any stated margin, and it's otherwise too close to tell if one is within that margin. Signs are counted likewise. A percentage is null where the mean size is within the margin. Agreement between methods doesn't show that they're right.", "quantities": [{"quantity": "the reaction's energy, in eV", "methods_and_checks": ["Plane-wave PAW DFT. rev-vdW-DF2 made the structures and vibrations, from starts that learned potentials proposed, and r²SCAN+rVV10, optB88-vdW and RPBE are single points on those structures. optB88-vdW is close kin to rev-vdW-DF2, so their agreement shows little, and RPBE has no dispersion, so it binds large fragments too weakly. A star marks what is adsorbed. Each fragment is alone in its cell on a clean face, where a film that grows is crowded and rough. Energies are electronic, with no zero-point energy unless they say so. Against 9 binding energies of H, O and small molecules on Ru, Rh and Ir, derived from measurements, the mean absolute error was 0.33 eV (29% of the mean size) in rev-vdW-DF2, 0.49 (43%) in r²SCAN+rVV10, 0.33 (29%) in optB88-vdW and 0.29 (25%) in RPBE. In rev-vdW-DF2, all of them were too strong. RPBE's error is mostly that of NH₃ and two alkanes, which it binds too weakly or not at all. In rev-vdW-DF2, 7 differences between them of over 0.2 eV (0.61 on average) were 25% off, and 100% had the right sign. So rev-vdW-DF2 missed our pass mark (0.2 eV and 25%, with differences under 50% off and 85% right in sign). Trends between faces are barely tested. No measured case had a halogen, a precursor or a large ligand, or was on Mo or a compound. In all 26 whole reactions that were checked against tabulated enthalpies (of metal halides, carbonyls and RuO₄), all four methods put the way from the gaseous precursor to the film too far uphill, by a mean 1.6 to 1.9 eV a molecule (47% to 57% of the mean size). Their spread doesn't show this error, and how it's shared among the steps is unknown."], "members": [{"member": "Al₃Ti(110)", "rev-vdW-DF2": 0.41, "r²SCAN+rVV10": 0.43, "optB88-vdW": 0.43, "RPBE": 0.42}, {"member": "γ-TiAl(110)", "rev-vdW-DF2": 0.31, "r²SCAN+rVV10": 0.36, "optB88-vdW": 0.34, "RPBE": 0.4}], "agreement": {"margin": 0.05, "all methods but RPBE": {"on_each_member's_sign": {"agree": 2, "disagree": 0}, "on_each_pair's_order": {"agree": 1, "disagree": 0}}, "all methods": {"on_each_member's_sign": {"agree": 2, "disagree": 0}, "on_each_pair's_order": {"agree": 0, "disagree": 0, "too_close_to_tell": 1}}, "r²SCAN+rVV10 against rev-vdW-DF2": {"on_each_member's_sign": {"agree": 2, "disagree": 0}, "on_each_pair's_order": {"agree": 1, "disagree": 0}, "mean_difference": 0.035, "mean_absolute_difference_as_percent_of_the_mean_size": 9.7, "mean_absolute_difference_in_changes_between_members_as_percent_of_their_mean_size": 30.0}, "optB88-vdW against rev-vdW-DF2": {"on_each_member's_sign": {"agree": 2, "disagree": 0}, "on_each_pair's_order": {"agree": 1, "disagree": 0}, "mean_difference": 0.025, "mean_absolute_difference_as_percent_of_the_mean_size": 6.9, "mean_absolute_difference_in_changes_between_members_as_percent_of_their_mean_size": 10.0}, "RPBE against rev-vdW-DF2": {"on_each_member's_sign": {"agree": 2, "disagree": 0}, "on_each_pair's_order": {"agree": 0, "disagree": 0, "too_close_to_tell": 1}, "mean_difference": 0.05, "mean_absolute_difference_as_percent_of_the_mean_size": 13.9, "mean_absolute_difference_in_changes_between_members_as_percent_of_their_mean_size": 80.0}}}, {"quantity": "the barrier, as the rise from the reactants to the highest of them, the top and the products, in eV", "methods_and_checks": ["Plane-wave PAW DFT. rev-vdW-DF2 made the structures and vibrations, from starts that learned potentials proposed, and r²SCAN+rVV10, optB88-vdW and RPBE are single points on those structures. optB88-vdW is close kin to rev-vdW-DF2, so their agreement shows little, and RPBE has no dispersion, so it binds large fragments too weakly. A star marks what is adsorbed. Each fragment is alone in its cell on a clean face, where a film that grows is crowded and rough. Energies are electronic, with no zero-point energy unless they say so. Against 15 barriers of small molecules on Ru, Rh, Ir and NiAl, derived from measurements (three are those of functionals that match molecular beams, one of them RPBE), the mean absolute error was 0.41 eV (46% of the mean size) in rev-vdW-DF2, 0.50 (55%) in r²SCAN+rVV10, 0.35 (39%) in optB88-vdW and 0.16 (18%) in RPBE. On average rev-vdW-DF2 put the 7 from the gas 0.56 eV (77%) too low, the 5 splittings on the surface 0.29 eV (31%) too low and the 3 recombinations 0.28 eV (22%) too high. In rev-vdW-DF2, 29 differences between them of over 0.2 eV (0.87 on average) were 58% off, and 86% had the right sign. So rev-vdW-DF2 missed our pass mark (0.2 eV and 25%, with differences under 50% off and 85% right in sign). RPBE met it. Trends between faces are barely tested. No measured case had a halogen, a precursor or a large ligand, or was on Mo or a silicide. In all 26 whole reactions that were checked against tabulated enthalpies (of metal halides, carbonyls and RuO₄), all four methods put the way from the gaseous precursor to the film too far uphill, by a mean 1.6 to 1.9 eV a molecule (47% to 57% of the mean size). Their spread doesn't show this error, and how it's shared among the steps is unknown."], "members": [{"member": "Al₃Ti(110)", "rev-vdW-DF2": 0.45, "r²SCAN+rVV10": 0.52, "optB88-vdW": 0.47, "RPBE": 0.53}, {"member": "γ-TiAl(110)", "rev-vdW-DF2": 0.52, "r²SCAN+rVV10": 0.61, "optB88-vdW": 0.55, "RPBE": 0.67}], "agreement": {"margin": 0.05, "all methods but RPBE": {"on_each_member's_sign": {"agree": 2, "disagree": 0}, "on_each_pair's_order": {"agree": 1, "disagree": 0}}, "all methods": {"on_each_member's_sign": {"agree": 2, "disagree": 0}, "on_each_pair's_order": {"agree": 1, "disagree": 0}}, "r²SCAN+rVV10 against rev-vdW-DF2": {"on_each_member's_sign": {"agree": 2, "disagree": 0}, "on_each_pair's_order": {"agree": 1, "disagree": 0}, "mean_difference": 0.08, "mean_absolute_difference_as_percent_of_the_mean_size": 16.5, "mean_absolute_difference_in_changes_between_members_as_percent_of_their_mean_size": 28.6}, "optB88-vdW against rev-vdW-DF2": {"on_each_member's_sign": {"agree": 2, "disagree": 0}, "on_each_pair's_order": {"agree": 1, "disagree": 0}, "mean_difference": 0.025, "mean_absolute_difference_as_percent_of_the_mean_size": 5.2, "mean_absolute_difference_in_changes_between_members_as_percent_of_their_mean_size": 14.3}, "RPBE against rev-vdW-DF2": {"on_each_member's_sign": {"agree": 2, "disagree": 0}, "on_each_pair's_order": {"agree": 1, "disagree": 0}, "mean_difference": 0.115, "mean_absolute_difference_as_percent_of_the_mean_size": 23.7, "mean_absolute_difference_in_changes_between_members_as_percent_of_their_mean_size": 100.0}}}]}